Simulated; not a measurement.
{"material": "amorphous Nb₀.₆Hf₀.₄O₁.₉₇N₀.₂₂ on GaN", "family": "amorphous insulators on GaN and silicon carbide", "design": {"channel": "GaN", "host": "Nb", "guest": "Hf", "share": 0.4, "nitrogen": 0.1}, "what": "one cell of amorphous Nb₀.₆Hf₀.₄O₁.₉₇N₀.₂₂", "formula": "Hf13Nb19N7O63", "method": "Quenched from the melt with the learned potential PET-MAD, which also gave the vibrations, and relaxed with its cell in r²SCAN (our DFT code). The gap with vibrations is from one snapshot, so its difference from the gap at rest is noisy. A gap is at Γ. It passes over one filled level for every 20 anions, and up to as many empty ones that are spread over fewer than ten atoms. The optical permittivity is from r²SCAN in VASP.", "check_against_measurements": {"summary": "Barriers for holes were compared with 18 photoemission values from three groups, mostly of simple oxides on GaN. A change of insulator within one group's values was 0.63 eV off, against 1.03 eV for predicting no change, but among the metal oxides alone it was hardly better than predicting no change. Barriers for electrons failed the same check (1.6 eV off, no better than no change), and oxynitrides, the interface's own dipole and the other properties are unchecked.", "properties": {"barrier for holes": {"bar": "missed, with an error in a change of 0.63 eV, where 0.5 was allowed and predicting no change gives 1.03", "least_change_taken_as_resolved": "0.65 eV"}}, "failed": {"barrier for electrons": "an error in a change of 1.63 eV, against a bar of 0.50 and 1.60 for predicting no change"}}, "known_limit": "Against 12 measured cases on GaN and SiC, ten of this method's conduction edges were within about 0.8 eV, as often high as low. MgO's was about 3 eV too low, and that of an oxide of Al and Ti 1.5 eV too high. So a change in the barrier for electrons between insulators was no better than predicting none.", "caveats": ["By our own rule, a cell is partly crystallised if its cations' strongest Bragg peak is over half a perfect crystal's. Glassy ones have 0.15 to 0.4 of it, and some lie between.", "The hybrid's gaps of these glasses can miss those of real films by about 2 eV either way. Silica's is 9.9 eV against a measured 8.9 (Afanas'ev and Stesmans, 2000), and MgO's barriers on GaN are 2.3 eV for holes and 0.1 for electrons, against a measured 1.2 and 2.8 (Supardan and colleagues, 2019)."], "quench_ps": 14.1, "partly_crystallised": false, "gap_ev": {"r2scan": 2.956, "hse06": 3.814, "dielectric_dependent_pbe0": 4.35, "dielectric_dependent_pbe0_with_vibrations": 4.342}, "cations": {"Hf": {"anions_around": 6.077, "median_bond_angstrom": 2.101}, "Nb": {"anions_around": 5.368, "median_bond_angstrom": 1.974}}, "largest_force_left_ev_angstrom": 0.043, "structure_from_learned_potential": {"lattice_angstrom": [[11.429, 0.0, 0.0], [0.0, 11.429, 0.0], [0.0, 0.0, 11.429]], "sites_fractional": [["Hf", 0.8998, 0.5105, 0.1215], ["O", 0.2694, 0.7729, 0.5922], ["Nb", 0.3121, 0.6294, 0.5074], ["O", 0.6082, 0.5379, 0.7573], ["Nb", 0.9932, 0.6417, 0.4316], ["O", 0.7672, 0.891, 0.4764], ["O", 0.6178, 0.7685, 0.3871], ["Nb", 0.0073, 0.3763, 0.3291], ["O", 0.9854, 0.8213, 0.3392], ["O", 0.7315, 0.1393, 0.6228], ["N", 0.3736, 0.7283, 0.3848], ["Hf", 0.1236, 0.8637, 0.2295], ["O", 0.6799, 0.3754, 0.6015], ["O", 0.5579, 0.1736, 0.9695], ["O", 0.3681, 0.5719, 0.09], ["Nb", 0.9356, 0.7647, 0.7276], ["Nb", 0.6332, 0.0546, 0.0463], ["Nb", 0.6876, 0.6058, 0.3201], ["Hf", 0.646, 0.794, 0.5755], ["Hf", 0.2183, 0.9979, 0.7719], ["O", 0.6513, 0.8813, 0.7285], ["O", 0.9994, 0.542, 0.2824], ["O", 0.6938, 0.5715, 0.9788], ["O", 0.7343, 0.9061, 0.0692], ["O", 0.1664, 0.6097, 0.4431], ["O", 0.882, 0.3328, 0.4201], ["O", 0.0336, 0.5696, 0.0101], ["O", 0.6166, 0.5143, 0.4255], ["O", 0.4634, 0.3689, 0.6998], ["Hf", 0.3877, 0.177, 0.9226], ["O", 0.3727, 0.3775, 0.2841], ["O", 0.48, 0.2366, 0.5063], ["Nb", 0.9229, 0.9049, 0.4764], ["Hf", 0.0155, 0.4789, 0.8519], ["O", 0.3051, 0.0133, 0.9408], ["O", 0.7137, 0.3071, 0.8422], ["O", 0.1684, 0.707, 0.1768], ["Hf", 0.3261, 0.3013, 0.4481], ["Hf", 0.8501, 0.2397, 0.932], ["O", 0.2395, 0.1856, 0.8142], ["Nb", 0.4844, 0.7974, 0.2908], ["O", 0.25, 0.7553, 0.9641], ["N", 0.4787, 0.1107, 0.7546], ["Hf", 0.2296, 0.7162, 0.7843], ["O", 0.1932, 0.9046, 0.394], ["O", 0.004, 0.7616, 0.5524], ["N", 0.8643, 0.4895, 0.7492], ["O", 0.865, 0.4199, 0.9733], ["Nb", 0.1143, 0.238, 0.7154], ["Nb", 0.8703, 0.8251, 0.0476], ["O", 0.2028, 0.4379, 0.1122], ["O", 0.2843, 0.009, 0.6061], ["N", 0.3628, 0.8564, 0.7904], ["O", 0.3834, 0.4753, 0.4984], ["O", 0.5248, 0.4251, 0.0856], ["Nb", 0.8846, 0.0939, 0.6661], ["O", 0.5249, 0.6668, 0.5801], ["O", 0.9645, 0.3456, 0.1768], ["O", 0.2394, 0.2862, 0.6059], ["Nb", 0.502, 0.9471, 0.7423], ["Hf", 0.5705, 0.2256, 0.6475], ["O", 0.3217, 0.5849, 0.6877], ["N", 0.5741, 0.6677, 0.1976], ["O", 0.5372, 0.947, 0.9343], ["O", 0.2259, 0.554, 0.8862], ["O", 0.0146, 0.2905, 0.8665], ["O", 0.1316, 0.4215, 0.7348], ["O", 0.8871, 0.7943, 0.8853], ["Nb", 0.5446, 0.5902, 0.0562], ["O", 0.9984, 0.9037, 0.1084], ["Hf", 0.3066, 0.4256, 0.7679], ["Hf", 0.5435, 0.4958, 0.5942], ["O", 0.5429, 0.0567, 0.1783], ["Nb", 0.3946, 0.8512, 0.9699], ["N", 0.3592, 0.2043, 0.1078], ["Nb", 0.2055, 0.5951, 0.057], ["O", 0.318, 0.1522, 0.3498], ["O", 0.7752, 0.1437, 0.0554], ["O", 0.9036, 0.9228, 0.6589], ["Nb", 0.7271, 0.4736, 0.8421], ["O", 0.4872, 0.7101, 0.9552], ["O", 0.3561, 0.3542, 0.9219], ["Nb", 0.3229, 0.9043, 0.4902], ["O", 0.9431, 0.0609, 0.4853], ["O", 0.0508, 0.6461, 0.7622], ["O", 0.4297, 0.9504, 0.3528], ["N", 0.0683, 0.0835, 0.6995], ["O", 0.1157, 0.8561, 0.774], ["O", 0.8272, 0.6544, 0.4026], ["O", 0.8586, 0.689, 0.1303], ["Hf", 0.8519, 0.3941, 0.5867], ["O", 0.9433, 0.2615, 0.6443], ["O", 0.2279, 0.9947, 0.1809], ["Nb", 0.3657, 0.3779, 0.126], ["O", 0.7566, 0.496, 0.2222], ["O", 0.8577, 0.1011, 0.8258], ["O", 0.9707, 0.5139, 0.5235], ["O", 0.7995, 0.714, 0.6596], ["O", 0.1484, 0.3278, 0.3821], ["O", 0.4946, 0.9016, 0.5735], ["Nb", 0.364, 0.0759, 0.2185], ["O", 0.4151, 0.8567, 0.1387]]}, "structure_after_r2scan": {"lattice_angstrom": [[11.045, -0.011, 0.037], [-0.011, 11.808, 0.054], [0.037, 0.054, 11.452]], "sites_fractional": [["Hf", 0.8791, 0.5213, 0.1097], ["O", 0.2654, 0.7635, 0.5998], ["Nb", 0.3024, 0.6254, 0.5101], ["O", 0.5966, 0.5293, 0.7764], ["Nb", 0.9772, 0.6476, 0.4218], ["O", 0.7898, 0.891, 0.4728], ["O", 0.6157, 0.7783, 0.3818], ["Nb", 0.9929, 0.397, 0.3337], ["O", 0.9843, 0.8037, 0.3389], ["O", 0.7341, 0.1436, 0.6204], ["N", 0.3653, 0.7285, 0.3914], ["Hf", 0.1292, 0.856, 0.2321], ["O", 0.6747, 0.3816, 0.6047], ["O", 0.5583, 0.168, 0.963], ["O", 0.3799, 0.5605, 0.0665], ["Nb", 0.9405, 0.7652, 0.7307], ["Nb", 0.6379, 0.0607, 0.0476], ["Nb", 0.669, 0.6068, 0.3371], ["Hf", 0.6546, 0.8016, 0.5692], ["Hf", 0.2089, 0.9853, 0.7758], ["O", 0.6618, 0.9009, 0.7153], ["O", 0.9847, 0.565, 0.2759], ["O", 0.716, 0.5576, 0.993], ["O", 0.7335, 0.9154, 0.0695], ["O", 0.1545, 0.6083, 0.4469], ["O", 0.8775, 0.3155, 0.4192], ["O", 0.0307, 0.5754, 0.0108], ["O", 0.5965, 0.5064, 0.4315], ["O", 0.4585, 0.3641, 0.6989], ["Hf", 0.383, 0.1823, 0.9136], ["O", 0.3804, 0.3755, 0.279], ["O", 0.4765, 0.2399, 0.5013], ["Nb", 0.9504, 0.907, 0.4824], ["Hf", 0.0236, 0.4753, 0.8478], ["O", 0.2809, 0.0441, 0.9211], ["O", 0.7162, 0.3064, 0.8414], ["O", 0.1809, 0.7052, 0.1771], ["Hf", 0.3228, 0.3053, 0.4354], ["Hf", 0.8575, 0.2406, 0.9288], ["O", 0.2656, 0.2466, 0.7907], ["Nb", 0.4745, 0.7996, 0.2891], ["O", 0.267, 0.7346, 0.9611], ["N", 0.4796, 0.11, 0.7483], ["Hf", 0.2357, 0.7066, 0.7845], ["O", 0.1704, 0.9055, 0.407], ["O", 0.0024, 0.7559, 0.5545], ["N", 0.8679, 0.4841, 0.7411], ["O", 0.8738, 0.4177, 0.9648], ["Nb", 0.1181, 0.2433, 0.7007], ["Nb", 0.8684, 0.8276, 0.0482], ["O", 0.2052, 0.4452, 0.1189], ["O", 0.2784, 0.9955, 0.6095], ["N", 0.3681, 0.8533, 0.8001], ["O", 0.3706, 0.4753, 0.5021], ["O", 0.5423, 0.4181, 0.1018], ["Nb", 0.8876, 0.0907, 0.669], ["O", 0.549, 0.6677, 0.5855], ["O", 0.9462, 0.3742, 0.1795], ["O", 0.2057, 0.2548, 0.5624], ["Nb", 0.5053, 0.9531, 0.7405], ["Hf", 0.5684, 0.2299, 0.6412], ["O", 0.3378, 0.5807, 0.6921], ["N", 0.5554, 0.6595, 0.2098], ["O", 0.5395, 0.9483, 0.9308], ["O", 0.2149, 0.543, 0.886], ["O", 0.0229, 0.2954, 0.8643], ["O", 0.1382, 0.4205, 0.7191], ["O", 0.8894, 0.7935, 0.8891], ["Nb", 0.5563, 0.5754, 0.0714], ["O", 0.0046, 0.895, 0.1124], ["Hf", 0.3109, 0.4224, 0.7855], ["Hf", 0.5356, 0.5016, 0.6073], ["O", 0.5386, 0.0587, 0.1778], ["Nb", 0.4253, 0.8247, 0.9651], ["N", 0.3514, 0.2071, 0.1035], ["Nb", 0.2027, 0.5942, 0.0588], ["O", 0.3136, 0.1574, 0.3441], ["O", 0.7794, 0.1502, 0.0596], ["O", 0.9182, 0.9236, 0.663], ["Nb", 0.7333, 0.467, 0.8418], ["O", 0.5256, 0.7028, 0.9566], ["O", 0.3754, 0.3612, 0.9368], ["Nb", 0.3165, 0.8953, 0.4945], ["O", 0.9625, 0.0597, 0.4996], ["O", 0.0524, 0.6425, 0.7608], ["O", 0.4143, 0.9436, 0.3531], ["N", 0.0731, 0.0918, 0.7292], ["O", 0.1162, 0.8431, 0.7796], ["O", 0.8057, 0.657, 0.4314], ["O", 0.846, 0.6982, 0.1297], ["Hf", 0.8521, 0.3853, 0.5794], ["O", 0.9419, 0.2565, 0.6466], ["O", 0.2271, 0.9899, 0.1829], ["Nb", 0.3703, 0.3755, 0.1204], ["O", 0.7466, 0.5115, 0.2351], ["O", 0.8501, 0.1035, 0.8285], ["O", 0.961, 0.4985, 0.4946], ["O", 0.7958, 0.7224, 0.6709], ["O", 0.1448, 0.351, 0.3609], ["O", 0.4904, 0.8964, 0.5731], ["Nb", 0.3586, 0.0839, 0.2142], ["O", 0.4154, 0.8474, 0.1329]]}, "run_times": ["r²SCAN and HSE06 on the channel's crystal in our DFT code (4 atoms): 11 s on 16 vCPUs (Intel Xeon).", "melt, quench and vibrations of the glass with PET-MAD, 6 runs (102 atoms): 1,365 to 2,168 s each on 4 vCPUs (AMD EPYC, Intel Xeon).", "r²SCAN relaxation of the glass in our DFT code, 6 runs (102 atoms): 364 to 1,121 s each on 16 vCPUs (AMD EPYC, Intel Xeon).", "levels of the glass in our DFT code, once with HSE06 and twice with dielectric-dependent PBE0, 6 runs (102 atoms): 673 to 873 s each on 16 vCPUs (Intel Xeon).", "melt and quench of the insulator on the channel with PET-MAD, 10 runs (282 atoms): 550 to 1,756 s each on 16 vCPUs (AMD EPYC, Intel Xeon).", "r²SCAN relaxation of the stack in our DFT code, 10 runs (372 atoms): 500 to 2,485 s each on 16 vCPUs (AMD EPYC, Intel Xeon)."]}